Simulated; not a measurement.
{"formula": "CaZn8", "space_group": "I4/mmm", "property": "orbital make-up of the electronic states", "method": {"name": "r²SCAN, with Löwdin's projections of the states", "program": "our DFT code", "known_error": "In our tests on 61 crystals, our DFT code and VASP agreed within 0.05 eV on a centre and 1 point on a share nine times in ten, but another choice of orbitals often changes a share by 10 to 60% of itself, and typically moves a centre by 0.1 eV, or by 0.3 for an early metal's d and 0.7 for a metal's p."}, "notes": ["Our DFT code projects the states on free atoms' orbitals, made orthogonal by Löwdin's method, and our own script averages over energy, so counts and shares are approximate.", "A shell's centre is the mean energy of the middle 80% of its filled states, over all its element's atoms, and its marks are the means around their 10% and 90% points. Its count includes its share of the bonds, so a formally empty shell has one too.", "In our tests against measurement (in arXiv:1505.05245 and arXiv:2007.11150), r²SCAN put the d states of Zn and Cd 1.6 to 3.2 eV too high.", "Energies are from the Fermi level, and states are counted down to −17 eV. A shell may have gaps between its marks, so its centre is a mean and needn't be a level. Weight in a distant band can pull a mark far out, and the centre too.", "Densities of states are of both spins, and are converged to about 5%, except beside narrow peaks and in dips. Those at the Fermi level are averaged over about 0.1 eV, so beside a steep edge they take in its tail.", "The empty d shell of Ca is projected on for the shares, and not for the counts.", "The d shell of Ca is wide enough to take in part of the neighbours' states, so its weight at the Fermi level can be too high."], "caution": "Some of these results are doubtful; see the notes after them.", "values": {"filled_shells": {"Zn 3d": {"electrons_per_atom": 10.0, "centre_eV": -7.6, "lower_mark_eV": -8.2, "upper_mark_eV": -7.1}}, "states_at_the_fermi_level_per_eV_per_atom": 0.27, "mean_states_per_eV_per_atom_in_ranges_from_the_fermi_level": {"−1.5 to 0 eV": 0.34, "−0.3 to 0 eV": 0.3, "0 to 0.3 eV": 0.23, "0 to 1.5 eV": 0.3}, "shares_at_the_fermi_level_percent": {"Ca 3d": 22, "Zn 3d": 2, "the rest": 76}, "states_at_the_fermi_level_per_eV_per_atom_of_its_element": {"Ca 3d": 0.53, "Zn 3d": 0.006}}, "structure": {"cell": {"a": 8.498, "c": 4.052}, "sites": [["Ca", "2a", 0, 0, 0], ["Zn", "8h", 0.3173, 0.3173, 0], ["Zn", "8i", 0.3472, 0, 0]], "relaxed_in": "r²SCAN", "starting_structure": "a guess, made by putting other elements into a known structure and scaling its cell"}, "ground_state": {"method": "r²SCAN", "program": "our DFT code", "energy_above_hull_meV_per_atom": 190, "magnetic_order": "none"}, "notes_on_the_results": {"notes": ["Within 1.5 eV of the Fermi level the density of states, per eV and atom and averaged over about 0.1 eV, is highest (0.38) at −0.65 eV. Within 1.5 eV of the Fermi level it is lowest (0.23) at +0.15 eV.", "The rest of the states lies in shells that aren't named, such as most elements' outer s, or in no orbital, as between the atoms. At the Fermi level it is so large that the named shells are a poor description. Most metals' empty p shells aren't projected on, so their neighbours' counts and shares take in part of that weight."]}, "run_times": {"this_property": ["Our DFT code, r²SCAN single point with density of states, 2 runs (9 atoms, 10×10×10 k-mesh, 18×18×18 k-mesh for the density of states): 21 to 26 s each on 16 vCPUs (AMD EPYC).", "Of these, the runs added for the analysis of the shells (methods run: r²SCAN) used 5.6 vCPU-minutes.", "Of these, the runs added for the analysis of the Fermi level (methods run: r²SCAN) used 6.9 vCPU-minutes.", "A calculation may also rest on runs that weren't added for it."]}}